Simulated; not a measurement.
{"formula": "KAuPuSe3", "space_group": "Cmcm", "property": "effective masses", "method": {"name": "r²SCAN+rVV10 without spin–orbit coupling or phonons, as the bare bands' conductivity masses, averaged over each edge's carriers at 300 K", "program": "The DFT code and BoltzTraP2 26.3.1", "known_error": "We have no test on magnets or on bands as narrow as its electrons', whose masses depend strongly on the functional, and whose real carriers often hop as small polarons."}, "notes": ["A carrier's mass is the harmonic mean over directions.", "The distance to the next band is the least at one k-point, among the states within 0.1 eV of the edge.", "The moments are held in their order, which a real crystal may have lost at 300 K. Another order, even of nearly the same energy, can halve or double a heavy mass.", "Values are capped at 50 mₑ. A heavier mass is only rough, and the interpolation's noise can make it far too light.", "In reality an actinide's 5f bands are much changed by spin–orbit coupling and by correlation, which are left out, so the figures for any edge that is made of them are only a rough guide.", "The remaining notes are on the crystal's structure and ground state.", "A partly filled 5f shell has several states in r²SCAN, and a calculation can end in one that is up to 0.1 eV per atom above the lowest, with another gap and another ranking of the magnetic orders.", "r²SCAN puts the filled 5f levels of plutonium too high and the empty ones too low, so the real gap may be much wider than r²SCAN's.", "The ground state leaves out spin–orbit coupling, which may narrow its gap.", "r²SCAN+rVV10 can choose the wrong magnetic order, or give one to a crystal that really has none."], "caution": "Some of these results are doubtful; see the notes after them.", "values": {"electron_mass_mₑ": 8.8, "electron_masses_by_direction_mₑ": {"along a": 3.3, "along c": 26, "along b": "over 50"}, "electron_density_of_states_mass_mₑ": 7.4, "effective_density_of_conduction_states_at_300_K_per_cm3": 5e+20, "distance_to_the_next_conduction_band_of_its_spin_eV": 0.0, "hole_mass_mₑ": 1.9, "hole_masses_by_direction_mₑ": {"along c": 0.78, "along a": 3.5, "along b": "over 50"}, "hole_density_of_states_mass_mₑ": 3.0, "effective_density_of_valence_states_at_300_K_per_cm3": 1.3e+20, "distance_to_the_next_valence_band_of_its_spin_eV": 0.15}, "structure": {"cell": {"a": 4.195, "b": 14.262, "c": 10.704}, "sites": [["K", "4c", 0, 0.2505, 0.25], ["Au", "4c", 0, 0.5471, 0.25], ["Pu", "4a", 0, 0, 0], ["Se", "4c", 0, 0.9301, 0.25], ["Se", "8f", 0, 0.3678, 0.542]], "relaxed_in": "r²SCAN+rVV10", "starting_structure": "a calculated one from the Alexandria database"}, "ground_state": {"method": "r²SCAN+rVV10", "program": "dft", "energy_above_hull_meV_per_atom": 0, "magnetic_order": "antiferromagnetic"}, "notes_on_the_results": {"notes": ["Electrons: 3.33 mₑ along a, 25.9 along c and over 4800 along b, with a harmonic mean of 8.84. Their density-of-states mass, with all bands and valleys, is 7.37 mₑ. At the edge's own wavevector, the next band of its spin lies 0.05 eV higher. Among the states within 0.1 eV of the edge, that vertical distance falls to zero.", "Holes: 0.78 mₑ along c, 3.50 along a and 790 along b, with a harmonic mean of 1.92. Their density-of-states mass, with all bands and valleys, is 3.01 mₑ. At the edge's own wavevector, the next band of its spin lies 0.21 eV lower. Among the states within 0.1 eV of the edge, that vertical distance falls to about 0.15 eV.", "The gap of these bands, 0.16 eV, is well under HSE06's, 0.51, so their edges may be other states than the real ones, or have other shapes.", "The magnetic cell is twice as large as the crystal's primitive cell. That folds the bands, so the next band can be the same one, brought from another wavevector.", "The remaining notes are on the crystal's structure and ground state.", "The ground state's moments on plutonium are the spins alone, without the orbital moments that spin–orbit coupling brings. The real moments on plutonium, and their order, may be quite different, or they may vanish."]}, "run_times": {"this_property": ["r²SCAN+rVV10 single point with band energies, 5 runs (24 atoms, 72 k-points, spin-polarised): from 3.8 min (bands at 24 k-points) to 13 min (bands at 154 k-points) on 16 vCPUs, summing to 41 min.", "BoltzTraP2, band interpolation and Boltzmann transport (24 atoms, 24 bands, 386 irreducible k-points): 4 s on 4 vCPUs (AMD EPYC).", "Together these used 11 vCPU-hours."]}}